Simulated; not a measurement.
{"formula": "RbGaH2", "space_group": "Pnma", "property": "phonon spectrum", "method": {"name": "harmonic phonons by finite displacements in r²SCAN", "program": "The DFT code for the forces and phonopy 4.13 for the interpolation, with our own scripts for the force constants and sums", "known_error": "In our tests of r²SCAN on insulators without moments, the highest optical frequency at Γ, without any longitudinal shift, was typically 1.3% from the measured one (91 crystals) and the entropy at 298 K 1.2% (62), with nine in ten within about 6 and 4%, but one soft polar mode was 30% too low."}, "notes": ["The force constants are from frozen waves at 8 distinct wavevectors, on a superlattice that is at least 8 Å across.", "The LO–TO splitting is from Born charges and ε∞ found by perturbation theory with r²SCAN.", "The optical frequencies at Γ are without the shift of the longitudinal modes.", "On a superlattice under 10 Å across the displacements may be off by 5% or more, since it has few of the long waves on which they rest.", "The sums over the modes are given whether or not the crystal survives to each temperature, and leave out anharmonicity and thermal expansion.", "An instability between the calculated wavevectors could be missed, as could a weak one to a uniform strain.", "The Debye temperature is that of a Debye spectrum with the same mean frequency, and can lie far from the usual one, which rests on the sound waves.", "The dispersion's lines are in the reciprocal axes of the conventional cell, and run from Γ up to the wave that doubles the primitive cell. A point with * is interpolated, which is least sure for the lowest branches, and can make a real mode imaginary. At ζ = 0 the longitudinal modes have their shift for that direction. On a superlattice under 10 Å across, a low mode with * can be off by half or more, as one was in our test of HfVGe.", "Wavevectors q are in the reciprocal axes of the conventional cell.", "The remaining notes are on the crystal's structure and ground state.", "The gap in r²SCAN is typically 20 to 30% too narrow, by our tests."], "structure": {"cell": {"a": 7.464, "b": 4.488, "c": 9.462}, "sites": [["Rb", "4c", 0.1235, 0.25, 0.1746], ["Ga", "4c", 0.0629, 0.25, 0.5342], ["H", "4c", 0.1003, 0.25, 0.7057], ["H", "4c", 0.2757, 0.25, 0.4821]], "relaxed_in": "r²SCAN", "starting_structure": "a measured one, of the deuterated compound, from the Crystallography Open Database"}, "values": {"has_imaginary_modes": false, "highest_frequency_cm-1": 1599, "optical_frequencies_at_gamma_cm-1": [46, 47, 56, 57, 63, 65, 76, 78, 78, 80, 86, 86, 95, 100, 109, 141, 142, 199, 199, 246, 247, 396, 398, 455, 463, 520, 525, 540, 545, 685, 687, 704, 706, 802, 802, 804, 823, 1473, 1476, 1510, 1528, 1538, 1561, 1586, 1593], "highest_longitudinal_frequency_at_gamma_cm-1": 1599, "frequencies_at_zone_boundary_cm-1": {"q = (1/2, 0, 1/2)": [31, 31, 37, 37, 50, 50, 58, 58, 61, 61, 82, 82, 86, 86, 96, 96, 105, 105, 142, 142, 200, 200, 247, 247, 397, 397, 460, 460, 525, 525, 543, 543, 685, 685, 705, 705, 815, 815, 818, 818, 1488, 1488, 1519, 1519, 1576, 1576, 1590, 1590], "q = (0, 0, 1/2)": [33, 33, 33, 33, 42, 42, 59, 59, 63, 63, 77, 77, 82, 82, 95, 95, 115, 115, 142, 142, 199, 199, 247, 247, 411, 411, 459, 459, 524, 524, 541, 541, 686, 686, 705, 705, 803, 803, 821, 821, 1479, 1479, 1520, 1520, 1579, 1579, 1595, 1595], "q = (1/2, 0, 0)": [35, 35, 37, 37, 53, 53, 61, 61, 65, 65, 72, 72, 82, 82, 97, 97, 107, 107, 142, 142, 200, 200, 247, 247, 402, 402, 460, 460, 526, 526, 541, 541, 685, 685, 705, 705, 804, 804, 832, 832, 1496, 1496, 1543, 1543, 1553, 1553, 1590, 1590], "q = (0, 1/2, 1/2)": [50, 50, 52, 52, 68, 68, 73, 73, 77, 77, 82, 82, 105, 105, 106, 106, 109, 109, 116, 116, 203, 203, 204, 204, 400, 400, 407, 407, 634, 634, 641, 641, 649, 649, 651, 651, 801, 801, 807, 807, 1496, 1496, 1503, 1503, 1546, 1546, 1549, 1549], "q = (0, 1/2, 0)": [52, 52, 57, 57, 66, 66, 72, 72, 77, 77, 83, 83, 99, 99, 110, 110, 110, 110, 115, 115, 203, 203, 204, 204, 402, 402, 405, 405, 621, 621, 639, 639, 649, 649, 668, 668, 803, 803, 805, 805, 1498, 1498, 1502, 1502, 1545, 1545, 1548, 1548], "q = (1/2, 1/2, 1/2)": [52, 52, 52, 52, 68, 68, 68, 68, 80, 80, 80, 80, 105, 105, 105, 105, 114, 114, 114, 114, 204, 204, 204, 204, 403, 403, 403, 403, 626, 626, 626, 626, 650, 650, 650, 650, 805, 805, 805, 805, 1500, 1500, 1500, 1500, 1549, 1549, 1549, 1549], "q = (1/2, 1/2, 0)": [57, 57, 57, 57, 68, 68, 68, 68, 76, 76, 76, 76, 105, 105, 105, 105, 114, 114, 114, 114, 204, 204, 204, 204, 402, 402, 402, 402, 627, 627, 627, 627, 650, 650, 650, 650, 805, 805, 805, 805, 1500, 1500, 1500, 1500, 1547, 1547, 1547, 1547]}, "dispersion_cm-1": {"(ζ, 0, 0)": {"ζ = 0": [0, 0, 0, 47, 49, 56, 57, 63, 65, 76, 78, 78, 80, 85, 86, 95, 109, 117, 141, 142, 199, 199, 246, 247, 396, 406, 455, 463, 520, 525, 540, 545, 685, 687, 704, 706, 802, 805, 823, 841, 1473, 1510, 1528, 1538, 1558, 1568, 1586, 1593], "ζ = 1/4*": [20, 21, 30, 44, 46, 56, 61, 63, 64, 72, 74, 78, 78, 84, 91, 97, 107, 114, 142, 142, 199, 200, 246, 247, 399, 404, 457, 462, 522, 527, 541, 543, 685, 686, 704, 705, 803, 804, 826, 838, 1481, 1507, 1532, 1543, 1554, 1562, 1588, 1592], "ζ = 1/2": [35, 35, 37, 37, 53, 53, 61, 61, 65, 65, 72, 72, 82, 82, 97, 97, 107, 107, 142, 142, 200, 200, 247, 247, 402, 402, 460, 460, 526, 526, 541, 541, 685, 685, 705, 705, 804, 804, 832, 832, 1496, 1496, 1543, 1543, 1553, 1553, 1590, 1590]}, "(0, ζ, 0)": {"ζ = 0": [0, 0, 0, 46, 47, 56, 57, 63, 65, 76, 78, 78, 80, 86, 88, 95, 100, 109, 141, 142, 199, 199, 246, 247, 396, 398, 455, 463, 525, 537, 545, 597, 685, 687, 704, 706, 802, 802, 805, 823, 1473, 1476, 1510, 1528, 1538, 1561, 1586, 1593], "ζ = 1/4*": [36, 38, 52, 52, 55, 63, 63, 63, 73, 75, 76, 78, 92, 93, 103, 103, 105, 109, 130, 131, 187, 188, 235, 235, 393, 394, 431, 432, 566, 579, 588, 621, 670, 677, 690, 698, 802, 803, 806, 812, 1482, 1486, 1507, 1515, 1535, 1551, 1560, 1567], "ζ = 1/2": [52, 52, 57, 57, 66, 66, 72, 72, 77, 77, 83, 83, 99, 99, 110, 110, 110, 110, 115, 115, 203, 203, 204, 204, 402, 402, 405, 405, 621, 621, 639, 639, 649, 649, 668, 668, 803, 803, 805, 805, 1498, 1498, 1502, 1502, 1545, 1545, 1548, 1548]}, "(0, 0, ζ)": {"ζ = 0": [0, 0, 0, 46, 47, 56, 57, 63, 65, 76, 78, 78, 84, 85, 86, 95, 100, 123, 141, 142, 199, 199, 246, 247, 398, 424, 455, 463, 520, 525, 540, 545, 685, 687, 704, 706, 802, 802, 820, 823, 1476, 1484, 1510, 1538, 1561, 1586, 1593, 1599], "ζ = 1/4*": [17, 18, 22, 43, 46, 48, 63, 63, 64, 68, 74, 78, 82, 85, 90, 97, 106, 121, 141, 142, 199, 199, 246, 247, 402, 420, 456, 462, 521, 525, 540, 544, 685, 686, 704, 706, 803, 803, 820, 822, 1477, 1482, 1512, 1531, 1569, 1585, 1594, 1597], "ζ = 1/2": [33, 33, 33, 33, 42, 42, 59, 59, 63, 63, 77, 77, 82, 82, 95, 95, 115, 115, 142, 142, 199, 199, 247, 247, 411, 411, 459, 459, 524, 524, 541, 541, 686, 686, 705, 705, 803, 803, 821, 821, 1479, 1479, 1520, 1520, 1579, 1579, 1595, 1595]}}, "density_of_states": {"bin_width_cm-1": 100, "percent_of_modes": [30, 15, 4, 4, 5, 5, 10, 2, 8, 0, 0, 0, 0, 0, 4, 13]}, "mean_frequency_cm-1": 513, "mean_frequency_by_element_cm-1": {"Rb": 70, "Ga": 151, "H": 915}, "debye_temperature_of_the_mean_frequency_K": 984, "widest_gap_cm-1": 632, "branch_groups": [{"branches": 20, "range_cm-1": [0, 143], "kinetic_energy_percent": {"Rb": 60, "Ga": 39}}, {"branches": 4, "range_cm-1": [186, 247], "kinetic_energy_percent": {"Ga": 98}}, {"branches": 4, "range_cm-1": [393, 463], "kinetic_energy_percent": {"H": 98}}, {"branches": 8, "range_cm-1": [520, 706], "kinetic_energy_percent": {"H": 99}}, {"branches": 4, "range_cm-1": [800, 841], "kinetic_energy_percent": {"H": 99}}, {"branches": 8, "range_cm-1": [1473, 1599], "kinetic_energy_percent": {"H": 99}}], "zero_point_energy_meV_per_atom": 95.4, "vibrational_free_energy_meV_per_atom": {"50 K": 95, "100 K": 90, "200 K": 75, "298 K": 52, "600 K": -50, "1000 K": -234}, "vibrational_entropy_J_per_K_mol_atoms": {"50 K": 4.7, "100 K": 10.8, "200 K": 19.2, "298 K": 25.3, "600 K": 38.4, "1000 K": 49.6}, "isochoric_heat_capacity_J_per_K_mol_atoms": {"50 K": 7.0, "100 K": 10.5, "200 K": 14.0, "298 K": 16.5, "600 K": 20.8, "1000 K": 23.0}, "isochoric_specific_heat_at_298_K_J_per_g_K": 0.42, "mean_on_site_force_constant_N_per_m": {"Rb": 28, "Ga": 178, "H": 62}, "rms_displacement_along_one_axis_at_298_K_Å": {"Rb": 0.159, "Ga": 0.128, "H": 0.202}, "rms_displacement_along_one_axis_at_0_K_Å": {"Rb": 0.056, "Ga": 0.049, "H": 0.157}, "rms_displacement_by_axis_at_298_K_Å": {"Rb": {"a": 0.157, "b": 0.153, "c": 0.166}, "Ga": {"a": 0.138, "b": 0.108, "c": 0.136}, "H": {"a": 0.203, "b": 0.207, "c": 0.197}}}, "ground_state": {"method": "r²SCAN", "program": "dft", "energy_above_hull_meV_per_atom": 0, "magnetic_order": "none"}, "notes_on_the_results": {"notes": ["The zone's boundary is listed only where a wave doubles the cell. The softest mode there has 58% of its kinetic energy on Ga and 41% on Rb. Ga moves furthest."]}, "run_times": {"this_property": ["r²SCAN single point (16 atoms, 96 k-points): 18 s on 4 vCPUs (AMD EPYC).", "r²SCAN single point, 64 runs: from 8 s (16 atoms, 96 k-points) to 47 s (32 atoms, 48 k-points) on 16 vCPUs (AMD EPYC), summing to 19 min.", "r²SCAN DFPT permittivity and Born charges with their ground state (16 atoms, 54 k-points, 588-point k-mesh for the density and further k-points of its own for the field's response): 2.4 min on 16 vCPUs (AMD EPYC).", "phonopy, phonon spectrum and thermal properties from given force constants (16 atoms): 3 s on 4 vCPUs (AMD EPYC).", "phonopy, phonon density of states from given force constants (16 atoms): 2 s on 4 vCPUs (AMD EPYC).", "phonopy, phonon dispersion from given force constants (16 atoms): 2 s on 4 vCPUs (AMD EPYC).", "Together these used 5.7 vCPU-hours."]}}